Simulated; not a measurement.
{"formula": "SrZrPd2Sb2", "space_group": "P-3m1", "property": "Bader charges", "method": {"name": "r²SCAN, with Bader's analysis of the density", "program": "our DFT code", "known_error": "In our tests on over 100 crystals, our DFT code's and VASP's mean charges of an element differed by 0.01 e in the median, and by about 0.3 e at most, in perchlorates, where our DFT code's match a calculation with all the electrons."}, "notes": ["A Bader charge is not an oxidation state: in a salt it's usually smaller, and in an alloy it also counts how the atoms share the space.", "Our own script averages the atoms' charges, and gives any maximum of the density on a bond between two like atoms of a non-metal or metalloid to those atoms.", "Electrons between the atoms, as in an electride, count as an atom's unless the density has a maximum there.", "The values leave out spin–orbit coupling."], "values": {"mean_charges_e": {"Sr": 1.41, "Zr": 1.68, "Pd": -0.83, "Sb": -0.72}, "mean_basin_volumes_Å3": {"Sr": 20.5, "Zr": 14.6, "Pd": 21.9, "Sb": 31.5}}, "structure": {"cell": {"a": 4.553, "c": 7.91}, "sites": [["Sr", "1a", 0, 0, 0], ["Zr", "1b", 0, 0, 0.5], ["Pd", "2d", "1/3", "2/3", 0.3523], ["Sb", "2d", "1/3", "2/3", 0.7318]], "relaxed_in": "r²SCAN", "starting_structure": "a calculated one from the Alexandria database"}, "ground_state": {"method": "r²SCAN", "program": "our DFT code", "energy_above_hull_meV_per_atom": 8, "magnetic_order": "none"}, "run_times": {"this_property": ["Our DFT code, r²SCAN single point with Bader charges (6 atoms, 847 k-points): 17 s on 4 vCPUs (AMD EPYC)."]}}